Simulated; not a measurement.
{"formula": "Na3Cr3VSe8", "space_group": "R-3m", "property": "band gap", "method": {"name": "HSE06, without phonons or spin–orbit coupling", "program": "dft", "known_error": "In our tests on 44 magnetic insulators of 3d metals, HSE06 missed the measured gap, mostly an edge of absorption, by 0.7 eV on average, and was usually too wide."}, "notes": ["HSE06 can open a false gap in a magnetic chalcogenide, pnictide or intermetallic compound of V, Cr, Fe, Co or Ni that is really a metal, or make a real gap far too wide: in one of our tests three times the measured one.", "The remaining notes are on the crystal's structure and ground state.", "Without a U, r²SCAN can turn an insulating sulfide or selenide with moments into a metal, as r²SCAN did GaV₄S₈ in our tests, though most such metals had no gap in HSE06 either.", "r²SCAN can give a metal moments that are too large, or that the real one lacks, and can choose the wrong order."], "caution": "The crystal's structure or ground state is in some doubt; see the notes after the results.", "values": {"band_gap_eV": 0.37, "gap_type": "direct", "valence_top_at": "Γ", "conduction_bottom_at": "Γ", "least_direct_gap_eV": 0.37}, "structure": {"cell": {"a": 7.374, "c": 20.8}, "sites": [["Na", "9d", 0.5, 0, 0.5], ["Cr", "9e", 0.5, 0, 0], ["V", "3a", 0, 0, 0], ["Se", "6c", 0, 0, 0.2659], ["Se", "18h", 0.1668, 0.8332, 0.5992]], "relaxed_in": "r²SCAN", "starting_structure": "a calculated one from the Alexandria database"}, "ground_state": {"method": "r²SCAN", "program": "dft", "energy_above_hull_meV_per_atom": 25, "band_gap_eV": 0.0, "magnetic_order": "ferromagnetic", "kind_of_order_is_decided_in_this_method": false}, "notes_on_the_results": {"notes": ["Both edges belong to the majority spin.", "The remaining notes are on the crystal's structure and ground state.", "The magnetic order is undecided, since the lowest states are too close to rank with confidence.", "The V ions lie on a symmetry axis and, by a rough count from the net moment, may have their d level partly filled, and no run started from a Jahn–Teller distortion that alternates from ion to ion. So r²SCAN could have missed a gap that needs such a distortion, or an order of the orbitals or charges."]}, "run_times": {"this_property": ["HSE06 single point with band energies, 2 runs (15 atoms, 4×4×4 k-mesh, spin-polarised): 84 s (bands at 4 k-points) and 2.6 min (bands at 3 k-points) on 16 vCPUs.", "HSE06 single point with band energies (15 atoms, 4×4×4 k-mesh, bands at 4 k-points, spin-polarised): 72 s on 32 vCPUs (AMD EPYC).", "PBEsol+U single point, 4 runs (15 atoms, 2×2×2 k-mesh, spin-polarised): 7 to 75 s each on 4 vCPUs (AMD EPYC), summing to 2.5 min.", "PBEsol+U search for the lowest filling of the orbitals (15 atoms, 2×2×2 k-mesh, spin-polarised, light settings): 1.9 min on 4 vCPUs (AMD EPYC).", "PBEsol+U single point, 5 runs (15 atoms, 2×2×2 k-mesh, spin-polarised): 7 to 9 s each on 4 vCPUs (AMD EPYC), summing to 37 s.", "Together these used 2.0 vCPU-hours."]}}